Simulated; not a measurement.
{"formula": "Y2Pd3CuSi4", "space_group": "P-4m2", "property": "electric field gradients and quadrupole couplings", "method": {"name": "r²SCAN", "program": "our DFT code", "known_error": "In our tests on 74 crystals, 83 quadrupole couplings of various elements lay typically 10% from the measured ones, and within 25% four times in five, though small ones can be far off."}, "notes": ["The gradients are for atoms at rest. Vzz is the tensor's principal value of largest size. A coupling is the size of eQVzz/h, for the isotope's tabulated quadrupole moment Q (Stone, IAEA, INDC(NDS)-0833, 2021). A site's number counts its element's sites in the structure's order."], "caution": "Some of these results are doubtful; see the notes after them.", "structure": {"cell": {"a": 4.101, "c": 9.986}, "sites": [["Y", "2g", 0, 0.5, 0.2463], ["Pd", "1a", 0, 0, 0], ["Pd", "2g", 0, 0.5, 0.6273], ["Cu", "1b", 0.5, 0.5, 0], ["Si", "1c", 0.5, 0.5, 0.5], ["Si", "1d", 0, 0, 0.5], ["Si", "2g", 0, 0.5, 0.8685]], "relaxed_in": "r²SCAN", "starting_structure": "a calculated one from the Alexandria database"}, "values": {"sites": {"Y": {"Vzz_1e21_V_per_m2": 3.14, "asymmetry": 0.22}, "Pd1": {"Vzz_1e21_V_per_m2": -2.11, "asymmetry": 0.0, "isotope": "105Pd", "quadrupole_coupling_size_MHz": 33.6, "highest_NQR_line_MHz": 10.1}, "Pd2": {"Vzz_1e21_V_per_m2": -0.46, "asymmetry": 0.19, "isotope": "105Pd", "quadrupole_coupling_size_MHz": 7.32, "highest_NQR_line_MHz": 2.18}, "Cu": {"Vzz_1e21_V_per_m2": -0.61, "asymmetry": 0.0, "Vzz_axis": "along c", "isotope": "63Cu", "quadrupole_coupling_size_MHz": 3.22, "highest_NQR_line_MHz": 1.61}, "Si1": {"Vzz_1e21_V_per_m2": -3.08, "asymmetry": 0.0}, "Si2": {"Vzz_1e21_V_per_m2": -2.97, "asymmetry": 0.0}, "Si3": {"Vzz_1e21_V_per_m2": 0.64, "asymmetry": 0.9}}}, "ground_state": {"method": "r²SCAN", "program": "our DFT code", "energy_above_hull_meV_per_atom": 61, "magnetic_order": "none"}, "notes_on_the_results": {"notes": ["At Cu, a coarser mesh of k-points changes the gradient by 16%.", "By Löwdin's projections, Cu's d orbitals hold 9.68 electrons, and dxy + dx²−y² − (dxz + dyz)/2 − dz² is +0.02, with z along the axis of Vzz. These counts move charge from anions to cations, so they compare only between sites with like neighbours, and to about 0.03 electron. A positive imbalance makes Vzz more positive, but uneven p orbitals, which aren't counted, often outweigh it.", "The gradient at Pd1 and Pd2 is what is left of large parts that cancel. In our repeats of gradients over 0.3 × 10²¹ V/m² that passed our other checks, our DFT code's and VASP's sizes differed by over a quarter at 3 of 36 sites of Pd and 12 of 55 of Pt.", "At Y, Pd1, Pd2, Si1, Si2 and Si3, a coarser mesh of k-points may change the gradient by up to a quarter, or by 0.04 × 10²¹ V/m² where it is small.", "Where the asymmetry is near 1, Vzz's sign and axis say little."]}, "run_times": {"this_property": ["Our DFT code, r²SCAN single point with electric field gradients (10 atoms, 2,352 k-points): 18 s on 16 vCPUs (AMD EPYC).", "Our DFT code, r²SCAN single point with electric field gradients (10 atoms, 1,152 k-points): 40 s on 4 vCPUs (AMD EPYC).", "Our DFT code, r²SCAN single point (10 atoms, 576 k-points): 29 s on 4 vCPUs (AMD EPYC).", "Together these used 9.4 vCPU-minutes."]}}